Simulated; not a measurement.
{"film": "amorphous In–Zn oxide (In:Zn = 2:1)", "defect": "two H in an oxygen vacancy", "method": "Plane-wave PAW DFT in VASP 6.6.1, with the potentials In_d, Ga_d_GW, Zn, O and H, at 450 eV, in a periodic amorphous cell of about 72 metal atoms, made self-consistent at the one k-point (¼, ¼, ¼). Each run begins with a rough one in PBEsol, which in a charged cell gives a BRMIX warning, as it starts from neutral atoms. Every run is a single point at a structure that r²SCAN relaxed in our DFT code, in a cell that a learned potential had quenched. A defect's structure is a minimum from a search about one site. It needn't be the lowest there, nor its charge the stable one. The cell has one defect for about 100 O, and a uniform background cancels any charge. Its O are matched to the perfect film's by the least movement, which also names any vacant site, and a distance from the defect is from the nearest of that site and its H. r²SCAN and LAK are meta-GGAs, and HSE06 is a screened hybrid. A quadrupole coupling, as NMR sees it, is C_Q = eQV_zz/h, where V_zz is the largest principal value in size of the electric field gradient at the nucleus, with the atoms at rest and no spin. η is that tensor's asymmetry, from 0 to 1, and near 1 the sign of C_Q means little. Q is 2.85783 for ²H, −25.58 for ¹⁷O, 772 for ¹¹⁵In, 107 for ⁷¹Ga and 122 for ⁶⁷Zn, in mb (Pyykkö, Mol. Phys. 116, 1328, 2018), the last good to 8%. The cores are frozen, so their polarisation is left out. The atoms described are any H, any hydroxyl's O, the nearest metal to any H on metal and, where electrons are trapped, the nearby metal or pair of metals whose spheres gain most s electrons in r²SCAN. Beside an H, those must also match the metals that hold the electrons in our DFT code. If that leaves no O or no metal, the most changed one is added, which is that within 4 Å whose 1s level the defect moves most, up or down. In, Ga and Zn count as bonded to O within 2.65, 2.35 and 2.5 Å, and to H within 2.45, 2.2 and 2.25, and H to O within 1.3.", "film's_making": "The film is modelled by 8 cubic, periodic and stoichiometric cells of 168 atoms, with no surface and no hydrogen of their own. A learned potential cooled each from a melt, at 30 K/ps from 1,900 to 700 K, at no pressure. Most compositions were cooled more slowly, but those like this one then tend to crystallise. r²SCAN relaxed the cells to zero pressure, though a cube keeps a shear stress of about 1 GPa, and aged them: it put a vacancy (neutral, and +2) or a proton at each O, or a hydride beside each metal atom, relaxed, undid that and relaxed again, and kept any form that was over 0.04 eV lower with no O–O or metal–metal bond. A wider search can still find lower ones. A sputtered or ALD film isn't made so, and its structure may differ.", "known_errors": "Against PySCF's r²SCAN with all electrons in 11 small molecules, the gradients at In, Ga and Zn were on average 10 to 12% too small with the usual potentials, and 2 to 4% with semicore ones, which free the next s and p shells. With either they were about 4% too small at O, and 3% too large at H. In four cells of amorphous InGaZnO₄, semicore potentials raised In's by 10%, Ga's by 9% and Zn's by 4%. No value here is corrected for that. In five defects' cells with the usual potentials, a cutoff of 600 eV or four k-points moved an element's in r²SCAN by under 1% on average. No larger cell was tried, and no second code has repeated a film.", "lab_check": "Against seven measured couplings of Zn, Ga and O in crystalline oxides and hydroxides, r²SCAN's median miss was 20%, which misses our bar of 15%, LAK's 20% and HSE06's 18%. r²SCAN's were 20 to 26% too small at three Ga, 43% at the one Zn, and up to 17% too large at three O. With semicore potentials, which we tried afterwards, its median miss was 18%. We found none at In or H, or in a film.", "series": "Quadrupole couplings: pairs of H in oxygen vacancies in amorphous In–Zn oxide (In:Zn = 2:1)", "cell": {"name": "cell 5, site 156", "atoms_with_no_defect": "In48 Zn24 O96", "side_Å": 12.98, "film's_density_g/cm³": 6.48}, "charge": "+2", "hydrogen_is": "one H on metal and a hydroxyl", "metals_about_the_vacant_site_in_the_perfect_film": "In4", "atoms_within_4_Å_of_the_defect_or_described_below,_by_their_numbers_in_this_cell,_xyz_in_Å": "the vacant site: 0.21 -0.13 0.53; H 167: 0.00 0.00 0.00; H 168: 0.65 -0.27 -2.70; O 85: 1.21 0.38 -3.17; In 31: -1.17 1.34 -0.04; O 103: -0.21 -1.85 -2.31; In 41: 0.90 -2.00 -0.54; In 16: 2.05 0.37 1.88; Zn 50: 0.67 2.17 -2.78; O 147: 2.46 -1.13 0.52; O 98: -0.28 -2.59 1.09; In 30: 1.32 -2.59 -3.64; O 148: 0.26 0.47 3.06; In 2: -0.36 -1.52 2.81; O 136: 2.69 -2.06 -2.06; In 42: 3.41 -0.25 -3.33; In 4: -2.19 -0.96 -2.57; O 161: 1.44 2.40 1.34; O 117: -2.27 1.04 -1.84; O 110: -0.13 2.94 -1.13; Zn 66: -0.65 -0.64 -5.57; O 107: -2.03 0.12 -4.47; O 133: -3.09 0.59 0.75; O 145: 2.81 -1.68 -4.81; O 157: -1.63 2.69 1.44; O 158: 0.04 -2.48 -5.39; O 165: -2.70 -2.23 -0.49; O 162: -2.40 -0.88 2.88; O 91: 3.99 1.02 -1.79; Zn 71: -0.07 2.95 2.55; Zn 49: -3.35 -1.30 1.12; O 72: 3.28 1.06 -5.06; O 75: -0.65 3.12 -3.87; O 76: 2.25 3.24 -3.36; O 149: 1.48 -2.62 3.32", "nuclei": [{"nucleus": "²H of atom 167", "is": "an H on metal", "neighbours_(and_how_many_O_each_metal_has)": "In at 1.77 Å (4 O), In at 2.26 Å (5 O); nearest O at 2.76 and 2.83 Å", "C_Q_MHz": {"r²SCAN": 0.063, "LAK": 0.066, "HSE06": 0.064}, "η": {"r²SCAN": 0.1, "LAK": 0.11, "HSE06": 0.1}}, {"nucleus": "²H of atom 168", "is": "a hydroxyl's H", "neighbours_(and_how_many_O_each_metal_has)": "nearest O at 0.974 and 1.84 Å; its O has Zn at 1.91 Å (4 O), In at 2.29 Å (6 O)", "C_Q_MHz": {"r²SCAN": 0.26, "LAK": 0.26, "HSE06": 0.262}, "η": {"r²SCAN": 0.08, "LAK": 0.08, "HSE06": 0.08}}, {"nucleus": "¹⁷O of atom 85", "is": "a hydroxyl's O", "neighbours_(and_how_many_O_each_metal_has)": "Zn at 1.91 Å (4 O), In at 2.29 Å (6 O); H at 0.974 Å", "from_the_defect_Å": 0.97, "in_the_perfect_film": "Zn at 1.91 Å (4 O), Zn at 2.01 Å (4 O), In at 2.30 Å (6 O)", "moved_from_there_Å": 0.46, "in_the_perfect_film_in_r²SCAN": {"C_Q_MHz": 4.5, "η": 0.33}, "C_Q_MHz": {"r²SCAN": 5.62, "LAK": -5.65, "HSE06": 5.81}, "η": {"r²SCAN": 0.94, "LAK": 0.92, "HSE06": 0.92}}, {"nucleus": "¹¹⁵In of atom 31", "is": "the nearest metal to an H on metal", "neighbours": "O at 2.06, 2.13, 2.20 and 2.21 Å; H at 1.77 Å; nearest metal Zn at 3.24 Å", "from_the_defect_Å": 1.77, "in_the_perfect_film": "O at 2.07, 2.07, 2.11, 2.20 and 2.22 Å; nearest metal Zn at 3.23 Å", "moved_from_there_Å": 0.05, "in_the_perfect_film_in_r²SCAN": {"C_Q_MHz": 106, "η": 0.97}, "C_Q_MHz": {"r²SCAN": -241, "LAK": -237, "HSE06": -251}, "η": {"r²SCAN": 0.17, "LAK": 0.17, "HSE06": 0.17}}], "other_atoms_within_4_Å": {"columns": "the atom (and its neighbours), its distance from the defect in Å, C_Q in MHz in the perfect film in r²SCAN, the same here in r²SCAN, LAK and HSE06, and η here in r²SCAN", "rows": ["O 103 (In3) 1.84 4.51 4.70 4.35 4.99 0.36", "In 41 (5 O and 1 H, was 6 O) 2.26 123 267 265 282 0.65", "In 16 (5 O, was 6 O) 2.34 -130 -146 -146 -155 0.82", "Zn 50 (4 O) 2.43 -22.3 -17.2 -17.2 -18.0 0.18", "O 147 (In3, was In4) 2.47 4.25 5.13 4.68 5.47 0.48", "O 98 (In2Zn2) 2.57 2.15 3.52 3.32 3.70 0.54", "In 30 (5 O) 2.60 143 51 51 54 0.36", "O 148 (In3, was In3Zn) 2.61 4.48 4.69 4.35 4.95 0.57", "In 2 (5 O, was 6 O) 2.73 -185 -119 -119 -126 0.40", "O 136 (In4) 2.79 2.57 3.12 2.89 3.35 0.37", "In 42 (6 O) 2.83 -200 -210 -209 -219 0.17", "In 4 (6 O) 2.93 -225 -207 -205 -217 0.38", "O 161 (In2Zn2) 2.93 3.89 4.14 3.87 4.33 0.48", "O 117 (In4) 3.09 2.92 2.24 2.12 2.35 0.47", "O 110 (In2Zn2) 3.15 -2.02 1.74 1.74 1.77 0.64", "Zn 66 (4 O) 3.17 19.4 27.4 28.0 28.2 0.76", "O 107 (In3Zn) 3.23 2.52 2.94 2.70 3.10 0.79", "O 133 (In3Zn) 3.24 -2.14 -1.97 -1.85 -2.14 0.89", "O 145 (In3Zn) 3.34 3.51 3.30 3.08 3.48 0.42", "O 157 (In3Zn) 3.46 1.73 1.73 1.59 1.81 0.89", "O 158 (In2Zn2) 3.54 -1.99 1.78 1.72 1.89 0.24", "O 165 (In2Zn2) 3.54 -2.39 -2.07 -1.96 -2.19 0.61", "O 162 (In3Zn) 3.59 1.26 0.96 0.92 1.11 0.56", "O 91 (In3) 3.70 5.27 5.59 5.09 5.91 0.32", "Zn 71 (4 O, was 5 O) 3.70 24.1 33.3 34.0 33.6 0.42", "Zn 49 (4 O) 3.76 17.8 17.2 17.5 17.7 0.38", "O 72 (In3Zn) 3.78 1.60 2.16 1.98 2.26 0.82", "O 75 (In2Zn2) 3.81 -2.48 2.41 -2.22 2.53 0.97", "O 76 (In2Zn2) 3.91 2.62 2.36 2.19 2.52 0.29", "O 149 (In3Zn) 3.95 -3.01 3.13 2.97 3.31 0.81"]}, "run_times": ["r²SCAN ground state, with core levels and field gradients, in VASP, 2 runs (168 to 169 atoms): 634 to 785 s each on 16 vCPUs (AMD EPYC).", "LAK ground state, with core levels and field gradients, in VASP (169 atoms): 796 s on 16 vCPUs (AMD EPYC).", "HSE06 ground state, with core levels and field gradients, in VASP (169 atoms): 2,804 s on 16 vCPUs (AMD EPYC)."]}